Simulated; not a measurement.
{"formula": "CH5PO3N2", "space_group": "P-1", "property": "electric field gradients and quadrupole couplings", "method": {"name": "r²SCAN+rVV10", "program": "dft", "known_error": "In our tests on 74 crystals, 83 quadrupole couplings of various elements lay typically 10% from the measured ones, and within 25% four times in five, though small ones can be far off."}, "notes": ["The gradients are for atoms at rest. Vzz is the tensor's principal value of largest size. A coupling is the size of eQVzz/h, for the isotope's tabulated quadrupole moment Q (Stone, IAEA, INDC(NDS)-0833, 2021). A site's number counts its element's sites in the structure's order.", "Our tests had no ²H, and no ¹⁴N in a molecule. Where water or a CH₃, NH₃ or NH₄ group turns, a measured coupling is an average, and can be far smaller.", "The remaining notes are on the crystal's structure and ground state.", "In a crystal of molecules, the gap in r²SCAN+rVV10 was typically 35 to 45% narrower than by G₀W₀ in our tests."], "caution": "Some of these results are doubtful; see the notes after them.", "structure": {"cell": {"a": 4.781, "b": 5.879, "c": 7.787, "alpha": 100.25, "beta": 94.44, "gamma": 103.97}, "sites": [["C", "2i", 0.1051, 0.2798, 0.2081], ["H", "2i", 0.1156, 1.0258, 0.7202], ["H", "2i", 0.2129, 0.7642, 0.635], ["H", "2i", 0.2716, 0.0066, 0.0992], ["H", "2i", 0.4248, 0.285, 0.0488], ["H", "2i", 0.4035, 0.3296, 0.6108], ["P", "2i", 0.1637, 0.6073, 0.2503], ["O", "2i", 0.1072, 0.3358, 0.6926], ["O", "2i", 0.2841, 0.6965, 0.0965], ["O", "2i", 0.4012, 0.6854, 0.4191], ["N", "2i", 0.0951, 0.8472, 0.7159], ["N", "2i", 0.2777, 0.1849, 0.1123]], "relaxed_in": "r²SCAN+rVV10", "starting_structure": "a measured one from the Crystallography Open Database"}, "values": {"sites": {"C": {"Vzz_1e21_V_per_m2": 4.06, "asymmetry": 0.62}, "H1": {"Vzz_1e21_V_per_m2": 2.95, "asymmetry": 0.19, "isotope": "2H", "quadrupole_coupling_size_MHz": 0.204, "highest_NQR_line_MHz": 0.163}, "H2": {"Vzz_1e21_V_per_m2": 3.31, "asymmetry": 0.16, "isotope": "2H", "quadrupole_coupling_size_MHz": 0.229, "highest_NQR_line_MHz": 0.181}, "H3": {"Vzz_1e21_V_per_m2": 2.81, "asymmetry": 0.19, "isotope": "2H", "quadrupole_coupling_size_MHz": 0.194, "highest_NQR_line_MHz": 0.155}, "H4": {"Vzz_1e21_V_per_m2": 3.07, "asymmetry": 0.16, "isotope": "2H", "quadrupole_coupling_size_MHz": 0.212, "highest_NQR_line_MHz": 0.168}, "H5": {"Vzz_1e21_V_per_m2": 2.76, "asymmetry": 0.1, "isotope": "2H", "quadrupole_coupling_size_MHz": 0.191, "highest_NQR_line_MHz": 0.148}, "P": {"Vzz_1e21_V_per_m2": -4.52, "asymmetry": 0.75}, "O1": {"Vzz_1e21_V_per_m2": 8.24, "asymmetry": 0.32, "isotope": "17O", "quadrupole_coupling_size_MHz": 5.1, "highest_NQR_line_MHz": 1.5}, "O2": {"Vzz_1e21_V_per_m2": 7.17, "asymmetry": 0.35, "isotope": "17O", "quadrupole_coupling_size_MHz": 4.44, "highest_NQR_line_MHz": 1.3}, "O3": {"Vzz_1e21_V_per_m2": 10.8, "asymmetry": 0.84, "isotope": "17O", "quadrupole_coupling_size_MHz": 6.66, "highest_NQR_line_MHz": 1.81}, "N1": {"Vzz_1e21_V_per_m2": -5.62, "asymmetry": 0.44, "Vzz_axis": "at 87° to the line to its nearest atom, an H", "isotope": "14N", "quadrupole_coupling_size_MHz": 2.78, "highest_NQR_line_MHz": 2.39}, "N2": {"Vzz_1e21_V_per_m2": -5.14, "asymmetry": 0.55, "Vzz_axis": "at 89° to the line to its nearest atom, an H", "isotope": "14N", "quadrupole_coupling_size_MHz": 2.54, "highest_NQR_line_MHz": 2.26}}}, "ground_state": {"method": "r²SCAN+rVV10", "program": "dft", "energy_above_hull_meV_per_atom": 95, "magnetic_order": "none"}, "notes_on_the_results": {"notes": ["By Löwdin's projections, N1's p orbital along the axis of Vzz holds 1.58 electrons, and the two across it 1.30 each on average; N2's p orbital along the axis of Vzz holds 1.57 electrons, and the two across it 1.31 each on average. These counts move charge from anions to cations, so they compare only between sites with like neighbours, and to about 0.03 electron. In our tests such counts followed large changes of a gradient, but not always those of about 10%.", "Where the asymmetry is near 1, Vzz's sign and axis say little.", "The remaining notes are on the crystal's structure and ground state.", "Its volume ends 8% smaller than in the measured structure from which it began. The calculation leaves out thermal and zero-point expansion."]}, "run_times": {"this_property": ["r²SCAN+rVV10 single point with electric field gradients (24 atoms, 192 k-points): 14 s on 16 vCPUs (Intel Xeon).", "r²SCAN+rVV10 single point (24 atoms, 192 k-points): 18 s on 16 vCPUs (Intel Xeon).", "Together these used 8.5 vCPU-minutes."]}}